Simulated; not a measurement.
{"formula": "KAgTeBr6", "space_group": "P312", "property": "refractive index and optical absorption", "method": {"name": "r²SCAN with spin–orbit coupling, by independent particles, with the shift that would give HSE06's gap without the coupling, and without excitons, local fields or phonons", "program": "dft", "known_error": "In our tests it missed 15 measured gaps of compounds of Tl, Pb or Bi by 0.4 eV on average, mostly too low, and eight refractive indices were 4% too high."}, "notes": ["Each transition is smeared by 0.1 eV, which limits how well an onset is placed.", "The onsets share the error of HSE06's gap. In our tests on 80 compounds of Cu or Ag, HSE06 missed the measured gap by 0.35 eV on average, and was usually too narrow.", "The remaining notes are on the crystal's structure and ground state.", "r²SCAN+rVV10 puts Cu's and Ag's filled d levels too high, so such a compound's gap is typically 1 to 2 eV too narrow, and can close.", "With spin–orbit coupling a gap in r²SCAN+rVV10 is usually too narrow, so it needn't be nearer the real one than the gap without."], "values": {"refractive_index_at_long_wavelengths": 2.15, "electronic_permittivity": 4.63, "refractive_index_at_589_nm": 2.34, "refractive_index_at_589_nm_by_polarisation": {"across c": 2.37, "along c": 2.26}, "birefringence_at_long_wavelengths": 0.064, "birefringence_at_589_nm": 0.116, "abbe_number": null, "onset_of_direct_absorption_at_1_per_μm_eV": 2.65, "onset_above_band_gap_eV": 0.05, "onset_of_direct_absorption_at_10_per_μm_eV": 3.19, "direct_absorption_at_589_nm_per_μm": 0, "efficiency_of_an_ideal_solar_cell_0.5_μm_thick_by_direct_absorption_percent": 9.7}, "structure": {"cell": {"a": 7.235, "c": 6.789}, "sites": [["K", "1a", 0, 0, 0], ["Ag", "1d", "1/3", "2/3", 0.5], ["Te", "1f", "2/3", "1/3", 0.5], ["Br", "6l", 0.3753, 0.0126, 0.7328]], "relaxed_in": "r²SCAN+rVV10", "starting_structure": "a calculated one from the Alexandria database"}, "ground_state": {"method": "r²SCAN+rVV10", "program": "dft", "energy_above_hull_meV_per_atom": 47, "magnetic_order": "none"}, "notes_on_the_results": {"notes": ["Every transition is moved up by 0.81 eV, which without the coupling would make the least direct gap 2.90 eV, as in HSE06. The coupling narrows r²SCAN's least direct gap by 0.30 eV, to 1.79 eV, which the shift makes 2.59 eV. It narrows r²SCAN's band gap by 0.29 eV, and the same change turns the 2.89 eV in HSE06 into 2.59 eV.", "Some polarisation reaches 1 per μm at 2.63 eV, and at 2.91 eV all of them do, a spread of 0.28 eV. By axis, it is first reached at 2.63 eV across c and 2.91 eV along c.", "Up to 10 eV, the mean ε₂, smoothed by 0.1 eV, has peaks of 5.3 at 3.5 eV, 5.9 at 4.1 eV and 6.5 at 5.4 eV.", "The mean index rises by 0.2294 from 656 to 486 nm, for an Abbe number of 5.8, which doesn't count, since the crystal absorbs at or near those wavelengths.", "Sunlight (AM1.5G) offers 5.1 mA/cm² above the band gap of 2.59 eV, of which a film 500 nm thick on a mirror, with no reflection at its front, absorbs 4.6. With only the radiative loss of a perfect absorber with that gap, a film's efficiency would be 9.7%.", "Without the coupling, by the same functional and shift, absorption would reach 1 per μm at 2.92 eV, which is 0.03 eV above its band gap of 2.89 eV; the spread between polarisations would be 0.40 eV; the index at 589 nm would be 2.31; the Abbe number would be 7.8; a film's efficiency would be 5.5%.", "The remaining notes are on the crystal's structure and ground state.", "The crystal's relaxation began in space group C2 with 9 atoms in the primitive cell, and ended within 0.03 Å of the higher symmetry of space group P312."]}, "run_times": {"this_property": ["r²SCAN single point, 2 runs (9 atoms): 12 s (120 k-points) and 14 s (32 k-points) on 4 vCPUs.", "r²SCAN single point with band energies (9 atoms, 32 k-points, bands at 77 k-points): 10 s on 16 vCPUs (Intel Xeon).", "r²SCAN single point with band energies (9 atoms, 32 k-points, bands at 46 k-points): 28 s on 4 vCPUs (Intel Xeon).", "HSE06 single point with band energies (9 atoms, 32 k-points, bands at 8 k-points): 27 s on 16 vCPUs (AMD EPYC).", "r²SCAN+SOC single point with band energies (9 atoms, 32 k-points, with a search for the band edges over many further k-points): 24 s on 16 vCPUs (AMD EPYC).", "r²SCAN+SOC single point with independent-particle optics (9 atoms, 45 k-points, 1,215-point k-mesh for the optics, 192 bands): 3.6 min on 16 vCPUs (AMD EPYC).", "r²SCAN single point with independent-particle optics (9 atoms, 45 k-points, 1,215-point k-mesh for the optics, 96 bands): 55 s on 16 vCPUs (AMD EPYC).", "r²SCAN single point with independent-particle optics (9 atoms, 60 k-points, 30-point k-mesh for the optics, 96 bands, k·p interpolation between the k-points): 90 s on 4 vCPUs (Intel Xeon).", "Together these used 99 vCPU-minutes."]}}